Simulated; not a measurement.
{"formula": "BiCrO3", "space_group": "Pnma", "property": "surface energy and band edges", "of": {"face": "(0 1 0)", "terminations": ["O, with Cr at 0.33 Å beneath it as cut", "BiO, with O at 1.61 Å beneath it as cut"]}, "method": {"name": "r²SCAN+U (U = 1 eV on Cr) on a slab", "program": "dft"}, "notes": ["Those differ slightly, which adds to the error of any difference between the runs, and can by itself fail a check.", "The cut breaks 19.9 Bi–O (2.37 to 2.67 Å) and 6.6 Cr–O (2.00 Å) bonds per nm², for the two new faces together.", "The slab's two sides differ, so its energy and stress are their means, and any pair of numbers is in the order of the terminations.", "With a U, the d or f electrons at a face may have several states, and no other was sought.", "The slab is bare and stoichiometric. A learned potential (PET-OMat) chose its cut.", "The values leave out spin–orbit coupling.", "The remaining notes are on the crystal's structure and ground state.", "The measured crystal that matches it was made under high pressure, and may be only metastable at normal pressure.", "In our tests on oxides, the gap in r²SCAN with a U missed measured ones by 0.5 eV on average, and was about as often too wide as too narrow.", "With spin–orbit coupling a gap in r²SCAN+U is usually too narrow, so it needn't be nearer the real one than the gap without.", "r²SCAN+U can choose the wrong magnetic order, or give one to a crystal that really has none."], "caution": "Some of these results are doubtful; see the notes after them.", "values": {"mean_surface_energy_J_per_m2": null, "ionisation_energy_eV": null, "electron_affinity_eV": null}, "structure": {"cell": {"a": 5.574, "b": 7.741, "c": 5.404}, "sites": [["Bi", "4c", 0.0479, 0.25, 0.4921], ["Cr", "4a", 0, 0, 0], ["O", "4c", 0.4764, 0.25, 0.5879], ["O", "8d", 0.2033, 0.5425, 0.6999]], "relaxed_in": "r²SCAN+U (U = 1 eV on Cr)", "starting_structure": "a measured one from the Crystallography Open Database", "slab": {"atoms": 60, "thickness_A": 23.2, "surface_cell": {"a": 5.4, "b": 5.57, "gamma": 90.0}}}, "ground_state": {"method": "r²SCAN+U", "program": "dft", "energy_above_hull_meV_per_atom": 20, "magnetic_order": "antiferromagnetic"}, "notes_on_the_results": {"notes": ["As cut, the slab has an electric field inside, from a polar cut or from charge that passes between its sides, and it wasn't relaxed. Another termination of this face needn't have one. Such a field tilts a slab's levels, and makes its energy depend on its thickness. So its figures are unreliable, and none is given as a value."], "on_the_method": {"known_error": "None applies, since it gives no value."}}, "run_times": {"this_property": ["The learned potential PET-OMat, first guess at the structure, which DFT may not use (20 atoms): 7 s on 4 vCPUs (Intel Xeon).", "The learned potential PET-OMat, screening and relaxations of candidate slabs, 4 runs: from 72 s (at most 96 atoms, 1 face) to 5.7 min (at most 96 atoms, 11 faces) on 16 vCPUs (AMD EPYC), summing to 13 min.", "r²SCAN+U relaxation in a fixed cell, 6 runs (9 k-points, spin-polarised, cell with vacuum): from 42 s (40 atoms, 6 steps) to 3.2 min (60 atoms, 7 steps) on 16 vCPUs (AMD EPYC), summing to 9.1 min.", "r²SCAN+U single point, 14 runs (spin-polarised): from 13 s (20 atoms, 60 k-points) to 4.3 min (60 atoms, 16 k-points, cell with vacuum) on 16 vCPUs (AMD EPYC), summing to 14 min.", "r²SCAN+U single point with band energies, 3 runs (60 atoms, spin-polarised, cell with vacuum): from 2.6 min (16 k-points, bands at 28 k-points) to 3.6 min (12 k-points, bands at 22 k-points) on 16 vCPUs (AMD EPYC), summing to 9.8 min.", "r²SCAN+U single point with band energies (20 atoms, 32 k-points, bands at 1 k-point, spin-polarised): 28 s on 4 vCPUs (AMD EPYC).", "HSE06 single point with band energies (20 atoms, 32 k-points, bands at 3 k-points, spin-polarised): 74 s on 16 vCPUs (AMD EPYC).", "HSE06 single point, 3 runs (40 atoms, spin-polarised, cell with vacuum): from 19 min (6 k-points) to 32 min (9 k-points) on 16 vCPUs (AMD EPYC), summing to 76 min.", "r²SCAN+U single point (60 atoms, 100 k-points, spin-polarised, cell with vacuum): 22 min on 32 vCPUs (AMD EPYC).", "Together these used 44 vCPU-hours.", "These runs were for 4 cuts of its faces together."]}}